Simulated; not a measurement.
{"formula": "MgHfAs2", "space_group": "R-3m", "property": "plasma frequency and Fermi velocity", "method": {"name": "r²SCAN", "program": "The DFT code and BoltzTraP2 26.3.1", "known_error": "In our tests on 28 metals, its plasma frequencies missed the measured ones by 13% in the median and were mostly too high, most of all in the magnets Fe and FeSn, at 1.7 and 2.6 times the measured."}, "notes": ["BoltzTraP2 interpolated the bands from 663 irreducible k-points. The sums over the Fermi surface are at 300 K, without spin–orbit coupling. The plasma frequency is Drude's, unscreened. All electrons are taken to have one mean free path λ, which isn't calculated. Correlations that make electrons heavier are left out."], "structure": {"cell": {"a": 3.848, "c": 19.213}, "sites": [["Mg", "3a", 0, 0, 0], ["Hf", "3b", 0, 0, 0.5], ["As", "6c", 0, 0, 0.2481]], "relaxed_in": "r²SCAN", "starting_structure": "a calculated one from the Alexandria database"}, "values": {"plasma_frequency_eV": 2.41, "rms_fermi_velocity_1e5_m_per_s": 5.55, "resistivity_times_mean_free_path_1e-16_ohm_m2": 48.4, "lowest_plasma_frequency_eV": 2.07, "highest_plasma_frequency_eV": 2.56, "resistivity_times_mean_free_path_along_best_axis_1e-16_ohm_m2": 43.9, "resistivity_times_mean_free_path_along_worst_axis_1e-16_ohm_m2": 60.6}, "ground_state": {"method": "r²SCAN", "program": "dft", "energy_above_hull_meV_per_atom": 0, "magnetic_order": "none"}, "notes_on_the_results": {"notes": ["The plasma frequency is 2.56 eV in the ab plane and 2.07 along c, with a root mean square of 2.41. On their own k-mesh, these sums have 0.15 states per eV and atom at the Fermi level.", "The resistivity times λ is 43.9 × 10⁻¹⁶ Ω m² in the ab plane and 60.6 along c, with a harmonic mean of 48.4."]}, "run_times": {"this_property": ["r²SCAN single point with band energies, 5 runs (4 atoms, 500 k-points): from 10 s (bands at 98 k-points) to 19 s (bands at 663 k-points) on 4 vCPUs (AMD EPYC), summing to 69 s.", "BoltzTraP2, band interpolation and Boltzmann transport, 3 runs (4 atoms, 4 bands): from 5 s (98 irreducible k-points) to 8 s (663 irreducible k-points) on 4 vCPUs (AMD EPYC), summing to 21 s.", "Together these used 6.0 vCPU-minutes."]}}